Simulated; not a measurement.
{"formula": "GaAl3As4", "space_group": "P-43m", "property": "point defect", "of": {"defect": "Mg on Al's site"}, "method": {"name": "HSE06 supercell at one k-point, with the atoms held where r²SCAN left them after a search in PBEsol, and corrected for its size", "program": "VASP 6.6.1, with our DFT code for the band gap and the permittivities, and pydefect 0.10.1 for the correction", "known_error": "Only two deep acceptors' levels were checked, which were 0.06 and 0.13 eV deeper than measured."}, "notes": ["Charges from +1 to −1 were calculated, in a supercell of 48 atoms whose images lie 9.8 Å apart. There, at one mean-value k-point, away from Γ, VASP relaxed six defect structures with PBEsol, and then, with r²SCAN, the best at each charge that the defect held. A relaxation stops, often at its first step in the second functional, once it is predicted to gain under 4 meV more in the first or 8 meV in the second, and that gain is counted. One that runs out of steps may have up to 50 meV left. The size correction (after Kumagai and Oba) uses a static permittivity of 11.0.", "Only the nearest neighbours are listed, so longer bonds may be left out.", "A shallow level's depth isn't the hybrid's own, since the model takes its mass and permittivity from the study in r²SCAN.", "The remaining notes are on the crystal's structure and ground state.", "The gap in r²SCAN is typically 20 to 30% too narrow, by our tests."], "values": {"host_band_gap_eV": 1.9, "stable_charges": [0, -1], "transition_levels": [{"charges": "0/-1", "above_valence_band_eV": 0.07, "below_conduction_band_eV": 1.82, "kind": "shallow acceptor"}]}, "structure": {"cell": {"a": 5.677}, "sites": [["Ga", "1a", 0, 0, 0], ["Al", "3c", 0, 0.5, 0.5], ["As", "4e", 0.2504, 0.2504, 0.2504]], "relaxed_in": "r²SCAN", "starting_structure": "an ordered model of a disordered alloy, made by putting other elements into a structure from the Materials Project or the Crystallography Open Database and relaxing it with the learned potential PET-OMat"}, "ground_state": {"method": "r²SCAN", "program": "our DFT code", "energy_above_hull_meV_per_atom": 3, "magnetic_order": "none"}, "notes_on_the_results": {"notes": ["VASP then ran HSE06 on three of the defect's structures and on the perfect cell, with the atoms held. Those are the states that were stable in r²SCAN or might become so, and the hybrid hasn't tested any other charge. The valence-band top is the perfect cell's highest level, moved by r²SCAN's step from its k-point to the true top, and the gap of 1.9 eV is HSE06's by our DFT code.", "As the Fermi level rises through the gap, the defect's charge goes from 0 to −1. (0/−1) is shallow: no deeper state of its hole was found, and a hydrogen-like model with a calculated band mass of 0.67 free-electron masses binds it by roughly 0.075 eV. No positive state was found to be stable in the gap.", "Counting from the valence-band top, the study from r²SCAN's energies, in the same gap, has (0/−1) shallow, about 0.075 eV from the valence-band top by a hydrogen-like model.", "At a charge of −1, it has 4 As at 2.54 Å, where Al had 4 As at 2.46 Å.", "These further numbers aren't settled. Another state at a charge of 0 isn't counted, since some of the charge is in a band. If it is counted, then by HSE06's own states, at 0 and −1, (0/−1) lies 0.05 eV inside the valence band. The energy of so spread a hole depends on the cell. At its one k-point, the perfect crystal's highest filled level lies 0.52 eV below the valence-band top, and the hole gains up to 0.12 eV by exchange with itself."]}, "run_times": {"this_property": ["Our DFT code, r²SCAN single point (8 atoms, 54 k-points): 6 s on 4 vCPUs (AMD EPYC).", "Our DFT code, HSE06 single point with band energies (8 atoms, 54 k-points, bands at 1 k-point): 14 s on 16 vCPUs (AMD EPYC).", "Our DFT code, r²SCAN single point with band energies (8 atoms, 5×5×5 k-mesh, bands at 4 k-points): 4 s on 4 vCPUs (AMD EPYC).", "Our DFT code, r²SCAN DFPT Γ-point phonons, permittivity and Born charges with their ground state (8 atoms, 5×5×5 k-mesh, 5×5×5 k-mesh for the density and further k-points of its own for the field's response): 24 s on 16 vCPUs (AMD EPYC).", "pydefect, finite-size charge corrections, 9 runs: 2 to 3 s each on 4 vCPUs (AMD EPYC), summing to 21 s.", "Its runs, timed or not, include those on the perfect crystal, and the semilocal search for the defect's structures."]}}